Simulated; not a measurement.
{"formula": "La3Cu8Ga3", "space_group": "C2/m", "property": "orbital make-up of the electronic states", "method": {"name": "r²SCAN, with Löwdin's projections of the states", "program": "our DFT code", "known_error": "In our tests on 61 crystals, our DFT code and VASP agreed within 0.05 eV on a centre and 1 point on a share nine times in ten, but another choice of orbitals often changes a share by 10 to 60% of itself, and typically moves a centre by 0.1 eV, or by 0.3 for an early metal's d and 0.7 for a metal's p."}, "notes": ["Our DFT code projects the states on free atoms' orbitals, made orthogonal by Löwdin's method, and our own script averages over energy, so counts and shares are approximate.", "A shell's centre is the mean energy of the middle 80% of its filled states, over all its element's atoms, and its marks are the means around their 10% and 90% points. Its count includes its share of the bonds, so a formally empty shell has one too.", "Energies are from the Fermi level, and states are counted down to −12 eV, or −17 for La 5d, Ga 4s and Ga 4p. A shell may have gaps between its marks, so its centre is a mean and needn't be a level. Weight in a distant band can pull a mark far out, and the centre too.", "Densities of states are of both spins, and are converged to about 5%, except beside narrow peaks and in dips. Those at the Fermi level are averaged over about 0.1 eV, so beside a steep edge they take in its tail.", "The rest of the states lies in shells that aren't named, such as most elements' outer s, or in no orbital, as between the atoms. Most metals' empty p shells aren't projected on, so their neighbours' counts and shares take in part of that weight.", "The d shell of La is wide enough to take in part of the neighbours' states, so its weight in the filled states and at the Fermi level can be too high.", "The f shell of La is empty in the free atom, so its count is mixed in from other states, and its weight in the filled states and at the Fermi level depends much on the projection."], "structure": {"cell": {"a": 15.488, "b": 4.223, "c": 9.034, "beta": 122.55}, "sites": [["La", "2a", 0, 0, 0], ["La", "4i", 0.3035, 0, 0.3421], ["Cu", "4i", 0.1009, 0, 0.3683], ["Cu", "4i", 0.1248, 0, 0.8285], ["Cu", "4i", 0.3575, 0, 0.7331], ["Cu", "4i", 0.4885, 0, 0.2886], ["Ga", "2c", 0, 0, 0.5], ["Ga", "4i", 0.3199, 0, 0.986]], "relaxed_in": "r²SCAN", "starting_structure": "a calculated one from the Alexandria database"}, "values": {"filled_shells": {"La 5d": {"electrons_per_atom": 2.4, "centre_eV": -2.5, "lower_mark_eV": -5.9, "upper_mark_eV": -0.3}, "La 4f": {"electrons_per_atom": 0.2, "centre_eV": -1.95, "lower_mark_eV": -4.2, "upper_mark_eV": -0.2}, "Cu 3d": {"electrons_per_atom": 9.7, "centre_eV": -3.23, "lower_mark_eV": -4.1, "upper_mark_eV": -2.4}, "Ga 4s": {"electrons_per_atom": 1.3, "centre_eV": -6.52, "lower_mark_eV": -8.4, "upper_mark_eV": -1.9}, "Ga 4p": {"electrons_per_atom": 2.5, "centre_eV": -2.64, "lower_mark_eV": -6.0, "upper_mark_eV": -0.4}}, "states_at_the_fermi_level_per_eV_per_atom": 0.51, "mean_states_per_eV_per_atom_in_ranges_from_the_fermi_level": {"−1.5 to 0 eV": 0.47, "−0.3 to 0 eV": 0.47, "0 to 0.3 eV": 0.44, "0 to 1.5 eV": 0.51}, "shares_at_the_fermi_level_percent": {"La 5d": 37, "Ga 4p": 25, "Cu 3d": 13, "La 4f": 4, "Ga 4s": 2, "the rest": 19}, "states_at_the_fermi_level_per_eV_per_atom_of_its_element": {"La 5d": 0.87, "La 4f": 0.092, "Cu 3d": 0.11, "Ga 4s": 0.047, "Ga 4p": 0.59}}, "ground_state": {"method": "r²SCAN", "program": "our DFT code", "energy_above_hull_meV_per_atom": 44, "magnetic_order": "none"}, "notes_on_the_results": {"notes": ["Within 1.5 eV of the Fermi level the density of states, per eV and atom and averaged over about 0.1 eV, is highest (0.70) at +0.95 eV. Within 1.5 eV of the Fermi level it is lowest (0.38) at −1.25 eV."]}, "run_times": {"this_property": ["Our DFT code, r²SCAN single point with density of states (14 atoms, 9×9×9 k-mesh, 17×17×17 k-mesh for the density of states): 7.5 min on 16 vCPUs (Intel Xeon)."]}}